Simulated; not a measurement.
{"material": "amorphous SiO₂/largely crystalline HfO₂ with an oxide layer of 50% Dy and 50% Sn", "family": "dipole layers between amorphous silica and largely crystalline hafnia", "design": {"dopant": "Sn", "codopant": "Dy", "share": 50}, "added_cations_1e14_per_cm2": {"Dy": 3.63, "Sn": 3.63}, "method": "Learned potentials made this structure. NEP89 quenched the two films, and PET-MAD relaxed them, and then, with every mass set to 25 u, melted the middle of the stack at 5000 K, held it at 3200 K for 4.5 ps, cooled it to 1400 K in 9 ps and then to 100 K, and relaxed it. r²SCAN in our DFT code at 500 eV (PAW, Γ point, dipole correction) then relaxed it for up to 12 steps, towards 0.12 eV/Å. Atoms tagged 0 stayed where the potentials put them, and those tagged 2 moved as one body. The undoped stacks' and crystalline oxides' values were calculated beforehand in our DFT code, with the same PAW files. A threshold shift is the vacuum step of a blank, which is the same stack with a layer of HfO₂, less this stack's. The learned potential is poor for open 4f shells, so it melted Y in place of Dy, and only the DFT relaxation tells the two apart. There Dy is trivalent, with its 4f electrons held in the core, so their levels are left out of the gap.", "check_against_measurements": "This method missed its check: for six elements, differences between mean shifts were 0.32 V off, where 0.25 was allowed and predicting no change gives 0.44. That supports a large change's direction, and not its size. The other quantities are unchecked. Measured with Dy alone, in other stacks: about −0.25 V from a 1 nm cap, of which an unknown share reached the interface (Van Elshocht et al., Journal of Vacuum Science and Technology B 27, 209, 2009). No measured shift was compared for Sn.", "limits": "There is no silicon channel, gate metal or fixed charge, and the layer was put at the interface by hand. The potentials have no explicit long-range electrostatics. PET-MAD's energies favour large dipoles more than r²SCAN's do, so it probably exaggerates differences between layers. The slab's free faces can set its gap. The melt's height is fixed by an assumed volume for each oxide, which the added thickness mostly repeats.", "note": "This is one small glass. Its step scatters from glass to glass by 0.6 to 1.2 V, depending on the layer, so only the mean of many is a prediction. A state's shares are as our DFT code divides it among the atoms, and another division would give other shares.", "caution": "Some of these results are doubtful; see the notes after them.", "zero_of_the_shifts": "The blank only adds HfO₂ to HfO₂, which should shift nothing, yet its vacuum step lies 0.26 ± 0.05 V from that of the stack with no layer, for an unknown cause. So the zero of these shifts is unsure by about that much, and those from the blank were mostly more negative than the measured ones. This layer's mean shift is negative from the blank and positive from the stack with no layer, so the calculation doesn't show which way it moves a threshold.", "threshold_shift_of_all_cells_V": {"mean": -0.231, "standard_error": 0.069, "cells": 121, "mean_from_the_stack_with_no_layer": 0.03}, "r2SCAN": {"vacuum_step_hafnia_less_silica_eV": -2.933, "slab_gap_eV": 3.282, "highest_filled_state_shares": {"O": 0.96, "Si": 0.02, "Hf": 0.0, "Dy": 0.01, "Sn": 0.0}, "lowest_empty_state_shares": {"O": 0.54, "Si": 0.01, "Hf": 0.24, "Dy": 0.02, "Sn": 0.19}, "threshold_shift_V": 2.017, "largest_force_left_eV_per_angstrom": 0.084, "dopants": {"Dy": {"effective_coordination_number": 5.15, "oxygen_bond_angstrom": 2.245, "share_of_its_oxygens_on_Si": 0.41, "share_of_its_oxygens_on_Hf": 0.35}, "Sn": {"effective_coordination_number": 5.17, "oxygen_bond_angstrom": 2.038, "share_of_its_oxygens_on_Si": 0.42, "share_of_its_oxygens_on_Hf": 0.37}}, "Si_O_Si_bridges": 41, "oxygens_on_one_Si": 14, "O_O_bonds": 0}, "structure_from_the_learned_potentials": {"cell_angstrom": [10.5, 10.5, 30.0], "elements": "O O O O O O O O O O Si O O Si O Si O Si Si Si O O Si O Si Si O O O O O O O O O Si Si Si Si O O O O Si Si Si Si O O O O O O Si O Si Si Si O Si Si O O O Si O O O O O O O O O Hf O O Hf O O O O Hf Hf O Hf Hf O O O O O O O Hf Hf Hf O O O Hf O O O O Hf O O O O O Hf Hf O O O O Hf O O O Hf Hf O O Hf Hf O O O Hf O Hf O O Hf Hf O Hf O Hf O O O Dy O Sn Sn O O Dy Sn O O Dy Dy O O O O O O O Sn O O", "tags": "1111110101100110011011001100011111101000000011001010110101000101010000002122121222221111211211111221122111122212122222112121221122222111112122111111111111111111111111", "positions_angstrom": [[0.118, 9.176, 13.291], [1.854, 7.359, 12.587], [9.42, 10.204, 11.191], [1.237, 0.531, 10.373], [9.815, 5.261, 11.508], [10.347, 3.984, 13.852], [4.453, 9.65, 7.123], [8.013, 8.692, 12.662], [8.537, 1.467, 6.675], [8.206, 7.098, 10.718], [0.833, 7.825, 13.766], [7.376, 3.233, 5.362], [0.946, 4.693, 7.364], [2.69, 1.623, 13.045], [5.864, 1.525, 13.701], [6.876, 3.673, 9.285], [5.668, 2.308, 6.887], [5.244, 0.321, 12.648], [1.395, 2.13, 10.653], [7.638, 4.477, 6.403], [7.559, 4.618, 10.362], [6.989, 2.106, 9.708], [7.037, 1.801, 6.147], [3.736, 7.984, 9.182], [0.277, 4.237, 12.28], [10.368, 10.292, 9.907], [4.227, 7.091, 6.776], [0.634, 2.072, 6.955], [2.06, 8.692, 7.257], [5.809, 7.853, 11.037], [1.694, 7.93, 15.184], [1.788, 4.83, 12.169], [3.65, 0.341, 12.825], [0.177, 2.819, 11.488], [0.95, 7.776, 19.177], [10.15, 5.696, 7.387], [7.173, 7.509, 11.92], [1.544, 3.213, 7.693], [5.978, 0.838, 9.534], [6.539, 0.26, 5.77], [0.088, 8.867, 9.089], [5.784, 6.479, 8.752], [7.687, 3.846, 7.901], [4.573, 2.698, 8.012], [2.842, 6.068, 12.302], [4.812, 7.077, 10.018], [0.469, 8.68, 7.507], [9.09, 5.178, 6.262], [3.804, 6.176, 10.965], [5.279, 3.87, 8.927], [5.763, 9.54, 13.496], [10.352, 9.984, 6.731], [2.71, 2.304, 11.562], [9.218, 9.757, 12.735], [9.738, 0.863, 8.862], [8.446, 3.939, 17.164], [5.798, 6.813, 7.145], [8.807, 5.674, 10.337], [4.536, 1.378, 8.968], [9.944, 0.983, 7.261], [3.575, 8.362, 7.593], [3.757, 5.897, 13.614], [6.461, 5.6, 6.316], [1.262, 1.27, 13.675], [6.073, 9.755, 6.986], [5.728, 0.322, 11.076], [9.519, 5.755, 8.88], [6.605, 8.215, 6.834], [3.15, 3.108, 7.352], [6.627, 10.364, 8.402], [1.504, 2.949, 9.28], [10.481, 7.232, 6.99], [4.733, 1.284, 22.821], [4.804, 4.784, 15.874], [1.231, 8.006, 24.211], [1.228, 9.26, 22.628], [4.829, 2.473, 18.478], [6.48, 5.421, 23.11], [10.099, 6.81, 14.103], [1.233, 6.534, 22.823], [6.479, 4.046, 24.581], [8.227, 9.262, 22.628], [9.981, 5.423, 23.11], [4.733, 2.754, 24.212], [1.461, 10.429, 18.847], [1.261, 3.715, 20.552], [6.498, 1.281, 18.524], [10.016, 2.742, 20.368], [8.23, 6.537, 22.82], [10.159, 9.394, 16.902], [5.969, 0.697, 16.445], [1.234, 4.008, 22.631], [4.731, 7.763, 18.963], [2.971, 7.953, 20.707], [2.998, 6.461, 19.351], [1.355, 9.353, 20.498], [1.502, 8.686, 17.114], [2.983, 1.606, 24.638], [2.98, 4.047, 24.589], [9.941, 10.03, 20.939], [8.321, 3.755, 20.566], [9.976, 1.608, 24.638], [2.983, 6.858, 24.638], [9.888, 5.31, 20.932], [2.826, 2.589, 20.013], [6.388, 6.546, 19.342], [7.655, 9.98, 18.565], [6.48, 9.298, 24.586], [8.231, 1.289, 22.812], [4.731, 6.536, 22.819], [3.05, 10.463, 20.995], [9.978, 0.172, 23.111], [3.092, 1.05, 18.415], [6.48, 6.855, 24.637], [9.981, 6.857, 24.636], [4.737, 9.261, 22.626], [4.728, 4.009, 22.63], [2.98, 0.172, 23.11], [8.635, 7.607, 19.396], [6.695, 2.612, 20.165], [1.23, 1.284, 22.828], [4.716, 9.187, 20.539], [4.732, 8.006, 24.21], [6.889, 7.149, 17.489], [2.981, 9.299, 24.579], [8.231, 2.756, 24.207], [4.722, 3.642, 20.238], [6.617, 5.124, 20.883], [8.231, 4.013, 22.625], [6.485, 1.605, 24.635], [8.23, 8.006, 24.212], [9.979, 4.049, 24.582], [6.483, 0.169, 23.11], [3.016, 5.043, 20.977], [6.476, 10.492, 20.97], [10.123, 6.203, 19.044], [8.073, 9.294, 20.51], [1.313, 5.07, 19.059], [1.231, 2.757, 24.215], [9.869, 6.668, 17.071], [2.982, 5.419, 23.115], [9.976, 9.299, 24.583], [6.457, 7.959, 20.752], [4.733, 5.248, 19.07], [6.329, 6.298, 15.068], [2.615, 6.916, 17.418], [3.214, 6.111, 15.545], [8.516, 8.418, 17.284], [7.28, 8.87, 15.76], [8.716, 0.407, 13.792], [1.198, 2.638, 15.287], [10.138, 5.363, 15.407], [3.098, 9.859, 17.013], [1.619, 4.912, 15.638], [4.7, 2.637, 15.692], [5.162, 8.981, 17.015], [6.858, 6.422, 13.048], [7.564, 2.629, 17.433], [2.747, 2.1, 16.814], [4.631, 7.52, 15.641], [8.436, 4.77, 18.664], [4.842, 10.447, 18.889], [8.028, 4.941, 15.923], [6.999, 0.06, 14.691], [3.236, 2.695, 14.169], [9.992, 3.651, 16.714]]}, "structure_after_r2SCAN": {"cell_angstrom": [10.5, 10.5, 30.0], "elements": "O O O O O O O O O O Si O O Si O Si O Si Si Si O O Si O Si Si O O O O O O O O O Si Si Si Si O O O O Si Si Si Si O O O O O O Si O Si Si Si O Si Si O O O Si O O O O O O O O O Hf O O Hf O O O O Hf Hf O Hf Hf O O O O O O O Hf Hf Hf O O O Hf O O O O Hf O O O O O Hf Hf O O O O Hf O O O Hf Hf O O Hf Hf O O O Hf O Hf O O Hf Hf O Hf O Hf O O O Dy O Sn Sn O O Dy Sn O O Dy Dy O O O O O O O Sn O O", "tags": "1111110101100110011011001100011111101000000011001010110101000101010000002122121222221111211211111221122111122212122222112121221122222111112122111111111111111111111111", "positions_angstrom": [[0.26, 8.968, 13.119], [1.952, 7.16, 12.316], [9.521, 10.235, 11.164], [1.354, 0.433, 10.229], [9.784, 5.075, 11.469], [10.521, 3.721, 13.71], [4.453, 9.65, 7.123], [8.06, 8.74, 12.59], [8.537, 1.467, 6.675], [8.326, 7.122, 10.695], [1.007, 7.618, 13.543], [7.376, 3.233, 5.362], [0.946, 4.693, 7.364], [2.789, 1.404, 12.906], [6.005, 1.266, 13.567], [6.876, 3.673, 9.285], [5.668, 2.308, 6.887], [5.303, 0.089, 12.562], [1.473, 2.014, 10.565], [7.638, 4.477, 6.403], [7.51, 4.665, 10.351], [6.974, 2.113, 9.751], [7.037, 1.801, 6.147], [3.736, 7.984, 9.182], [0.311, 4.034, 12.119], [10.418, 10.288, 9.851], [4.227, 7.091, 6.776], [0.634, 2.072, 6.955], [2.06, 8.692, 7.257], [5.825, 7.767, 11.04], [1.963, 7.691, 14.891], [1.798, 4.639, 11.893], [3.711, 0.105, 12.687], [0.203, 2.59, 11.404], [1.316, 7.365, 18.883], [10.15, 5.696, 7.387], [7.24, 7.496, 11.852], [1.544, 3.213, 7.693], [5.978, 0.838, 9.534], [6.539, 0.26, 5.77], [0.088, 8.867, 9.089], [5.784, 6.479, 8.752], [7.687, 3.846, 7.901], [4.573, 2.698, 8.012], [2.884, 5.838, 12.034], [4.825, 7.047, 9.966], [0.469, 8.68, 7.507], [9.09, 5.178, 6.262], [3.851, 5.994, 10.741], [5.279, 3.87, 8.927], [5.768, 9.308, 13.457], [10.352, 9.984, 6.731], [2.794, 2.156, 11.47], [9.397, 9.678, 12.652], [9.738, 0.863, 8.862], [8.828, 3.552, 16.928], [5.798, 6.813, 7.145], [8.814, 5.645, 10.322], [4.536, 1.378, 8.968], [9.944, 0.983, 7.261], [3.575, 8.362, 7.593], [3.836, 5.583, 13.296], [6.461, 5.6, 6.316], [1.386, 1.051, 13.575], [6.073, 9.755, 6.986], [5.795, 0.169, 11.015], [9.519, 5.755, 8.88], [6.605, 8.215, 6.834], [3.15, 3.108, 7.352], [6.627, 10.364, 8.402], [1.504, 2.949, 9.28], [10.481, 7.232, 6.99], [5.202, 0.791, 22.453], [5.099, 4.421, 15.559], [1.699, 7.512, 23.843], [1.697, 8.766, 22.26], [5.258, 2.049, 18.18], [6.948, 4.928, 22.742], [10.29, 6.604, 13.941], [1.702, 6.041, 22.455], [6.948, 3.553, 24.213], [8.696, 8.768, 22.26], [10.449, 4.929, 22.743], [5.201, 2.261, 23.844], [1.887, 9.995, 18.509], [1.69, 3.307, 20.167], [6.921, 0.841, 18.238], [10.454, 2.331, 19.92], [8.699, 6.044, 22.452], [10.544, 9.058, 16.638], [6.319, 0.366, 16.222], [1.702, 3.515, 22.263], [5.21, 7.315, 18.593], [3.422, 7.499, 20.321], [3.484, 6.022, 18.967], [1.794, 8.909, 20.146], [1.899, 8.383, 16.806], [3.451, 1.113, 24.27], [3.449, 3.554, 24.221], [10.395, 9.595, 20.598], [8.747, 3.304, 20.201], [10.444, 1.114, 24.27], [3.451, 6.364, 24.27], [10.363, 4.848, 20.577], [3.258, 2.157, 19.721], [6.893, 6.1, 18.991], [8.082, 9.546, 18.238], [6.948, 8.804, 24.218], [8.7, 0.796, 22.444], [5.199, 6.043, 22.451], [3.508, 10.0, 20.635], [10.447, -0.322, 22.743], [3.528, 0.627, 18.133], [6.948, 6.362, 24.27], [10.449, 6.364, 24.269], [5.205, 8.767, 22.258], [5.196, 3.516, 22.262], [3.449, -0.322, 22.743], [9.045, 7.15, 19.088], [7.113, 2.168, 19.889], [1.698, 0.791, 22.46], [5.174, 8.713, 20.168], [5.201, 7.512, 23.842], [7.332, 6.749, 17.124], [3.449, 8.805, 24.212], [8.699, 2.262, 23.839], [5.163, 3.222, 19.912], [7.052, 4.682, 20.564], [8.699, 3.52, 22.257], [6.954, 1.111, 24.267], [8.698, 7.513, 23.844], [10.448, 3.556, 24.214], [6.951, -0.324, 22.742], [3.484, 4.605, 20.619], [6.938, 10.033, 20.612], [10.565, 5.791, 18.702], [8.532, 8.836, 20.153], [1.781, 4.674, 18.697], [1.699, 2.264, 23.847], [10.215, 6.341, 16.778], [3.45, 4.926, 22.747], [10.444, 8.806, 24.215], [6.907, 7.505, 20.411], [5.211, 4.81, 18.716], [6.714, 5.881, 14.913], [2.992, 6.604, 17.098], [3.541, 5.764, 15.221], [8.904, 8.07, 16.913], [7.612, 8.555, 15.471], [8.972, 0.286, 13.785], [1.473, 2.381, 15.213], [10.447, 5.094, 15.163], [3.526, 9.524, 16.674], [1.909, 4.644, 15.399], [4.974, 2.284, 15.435], [5.549, 8.596, 16.674], [7.07, 6.344, 12.933], [8.081, 2.18, 17.249], [3.072, 1.766, 16.632], [4.989, 7.114, 15.342], [8.718, 4.443, 18.387], [5.274, 10.007, 18.577], [8.369, 4.48, 15.668], [7.216, -0.244, 14.443], [3.413, 2.44, 14.02], [10.409, 3.415, 16.613]]}, "notes_on_the_results": {"known_limit": "Where our DFT code holds a lanthanide's 4f shell in the core, it uses pslibrary's PAW files with an added f projector. That projector was set by agreement with VASP, so a repeat in VASP isn't wholly independent. "}, "run_times": ["melt and quench of 2 cells with the learned potential PET-MAD, 64 runs (166 atoms): 2,540 to 7,335 s each on 4 vCPUs (AMD EPYC, Intel Xeon).", "r²SCAN relaxation in our DFT code, 127 runs (166 atoms): 110 to 2,167 s each on 16 vCPUs (AMD EPYC, Intel Xeon).", "HSE06 single point in our DFT code, 3 runs (166 atoms): 571 to 743 s each on 16 vCPUs (AMD EPYC)."]}